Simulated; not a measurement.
{"formula": "Zn3P2", "space_group": "P4_2/nmc", "property": "relaxed structure and ground state", "method": {"name": "BEEF-vdW", "program": "VASP 6.6.1", "in_general": "The crystal is relaxed with density functional theory in VASP, a plane-wave PAW code, using BEEF-vdW, a nonlocal van der Waals functional that was trained on molecules, solids and surfaces, with spin. DFT starts from a learned potential's guess (PET-MAD or PET-OMat) where that lies near the starting structure, and from the starting structure too where the guess goes far. A few collinear magnetic orders are tried wherever a moment survives, and the relaxation keeps the starting symmetry unless such an order lowers it. All this is at 0 K, for perfectly ordered crystals, without zero-point energy, spin–orbit coupling or a Hubbard U. VASP gives the energies, forces and stresses, and our own optimiser moves the atoms and the cell, with the stress corrected for the finite cutoff."}, "structure": {"origin_choice": 2, "cell": {"a": 8.168, "c": 11.525}, "sites": [["Zn", "8g", 0.25, 0.0378, 0.1379], ["Zn", "8g", 0.25, 0.5037, 0.4029], ["Zn", "8g", 0.25, 0.5363, 0.8535], ["P", "4c", 0.75, 0.25, 0.0063], ["P", "4d", 0.25, 0.25, 0.4973], ["P", "8f", 0.0052, 0.9948, 0.25]], "relaxed_in": "BEEF-vdW", "starting_structure": "a measured one from the Crystallography Open Database", "before_relaxation": {"space_group": "P4_2/nmc", "origin_choice": 2, "cell": {"a": 8.078, "c": 11.397}, "sites": [["Zn", "8g", 0.25, 0.0325, 0.1334], ["Zn", "8g", 0.25, 0.5033, 0.3962], ["Zn", "8g", 0.25, 0.5324, 0.8568], ["P", "4c", 0.75, 0.25, 0.0029], ["P", "4d", 0.25, 0.25, 0.4943], ["P", "8f", 0.0043, 0.9957, 0.25]]}}, "values": {"volume_Å3_per_atom": 19.22, "density_g_per_cm3": 4.46, "formation_energy_eV_per_atom": -0.212, "band_gap_eV": 0.42, "least_direct_gap_eV": 0.42, "magnetic_order": "none"}, "measured": ["Measured at an unlisted temperature: a = 8.078 Å and c = 11.397 Å (Zhurnal Strukturnoi Khimii 45, 889, 2004; COD 1539991). The relaxed volume is 3.4% larger. In the measured cell, the relaxed fractional coordinates put every atom within 0.08 Å of its measured place."], "notes_on_the_results": {"notes": ["Relaxed Zn₃P₂: space group P4_2/nmc, 40 atoms in the primitive cell, 19.22 Å³ per atom, 4.46 g/cm³", "Neighbours: Zn1 has 4 P (1 at 2.37, 2 at 2.41 and 1 at 2.88 Å) and 3 Zn (1 at 3.07 and 2 at 3.13 Å) [ZnP₄ tetrahedron, uneven bonds, angles 101 to 118°]. Zn2 has 4 P (2 at 2.34 and 2 at 2.67 Å, the nearest two 122° apart) and 5 Zn (1 at 3.07, 2 at 3.13 and 2 at 3.18 Å) [ZnP₄ tetrahedron, uneven bonds, angles 97 to 122°]. Zn3 has 4 P (1 at 2.38, 2 at 2.43 and 1 at 2.87 Å) [ZnP₄ tetrahedron, uneven bonds, angles 100 to 119°]. P1 has 6 Zn (2 at 2.34, 2 at 2.38 and 2 at 2.88 Å). P2 has 6 Zn (2 at 2.34, 2 at 2.37 and 2 at 2.87 Å). P3 has 6 Zn (2 at 2.41, 2 at 2.43 and 2 at 2.67 Å).", "Formation energy: −0.212 eV per atom, from hcp Zn (space group P6_3/mmc) and black P (space group Cmce; measured enthalpies usually start from red P or else from white P, which lies higher).", "Magnetism: no moments survive from a start with parallel spins.", "Band gap (BEEF-vdW): 0.42 eV, direct, at Γ."]}, "run_times": {"this_calculation": ["The learned potential PET-MAD, first guess at the structure, which DFT may not use (40 atoms): 10 s on 4 vCPUs (AMD EPYC).", "VASP, BEEF-vdW single point, 3 runs (40 atoms): from 2.8 min (8 k-points, spin-polarised, light settings) to 5.8 min (32 k-points) on 32 vCPUs, summing to 14 min.", "The learned potential PET-OMat, finite-difference Hessian to precondition DFT's relaxation (40 atoms): 11 s on 4 vCPUs (Intel Xeon).", "VASP, BEEF-vdW relaxation (40 atoms, 18 k-points, 9 steps): 20 min on 32 vCPUs (Intel Xeon).", "VASP, BEEF-vdW single point with band energies (40 atoms, 36 k-points, bands at 45 k-points): 19 min on 32 vCPUs (AMD EPYC).", "Together these used 28 vCPU-hours."]}}